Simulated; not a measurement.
{"formula": "MgZr2Ta", "space_group": "Pmmm", "property": "orbital make-up of the electronic states", "method": {"name": "r²SCAN, with Löwdin's projections of the states", "program": "our DFT code", "known_error": "In our tests on 61 crystals, our DFT code and VASP agreed within 0.05 eV on a centre and 1 point on a share nine times in ten, but another choice of orbitals often changes a share by 10 to 60% of itself, and typically moves a centre by 0.1 eV, or by 0.3 for an early metal's d and 0.7 for a metal's p."}, "notes": ["Our DFT code projects the states on free atoms' orbitals, made orthogonal by Löwdin's method, and our own script averages over energy, so counts and shares are approximate.", "A shell's centre is the mean energy of the middle 80% of its filled states, over all its element's atoms, and its marks are the means around their 10% and 90% points. Its count includes its share of the bonds, so a formally empty shell has one too.", "Energies are from the Fermi level, and states are counted down to −17 eV. A shell may have gaps between its marks, so its centre is a mean and needn't be a level. Weight in a distant band can pull a mark far out, and the centre too.", "Densities of states are of both spins, and are converged to about 5%, except beside narrow peaks and in dips. Those at the Fermi level are averaged over about 0.1 eV, so beside a steep edge they take in its tail.", "The rest of the states lies in shells that aren't named, such as most elements' outer s, or in no orbital, as between the atoms. Most metals' empty p shells aren't projected on, so their neighbours' counts and shares take in part of that weight.", "These states are calculated without spin–orbit coupling, which would split Ta 5d."], "structure": {"cell": {"a": 3.183, "b": 3.76, "c": 7.17}, "sites": [["Mg", "1a", 0, 0, 0], ["Zr", "2t", 0.5, 0.5, 0.2669], ["Ta", "1c", 0, 0, 0.5]], "relaxed_in": "r²SCAN", "starting_structure": "a calculated one from the Alexandria database"}, "values": {"filled_shells": {"Zr 4d": {"electrons_per_atom": 3.3, "centre_eV": -1.5, "lower_mark_eV": -3.2, "upper_mark_eV": -0.3}, "Ta 5d": {"electrons_per_atom": 4.0, "centre_eV": -1.51, "lower_mark_eV": -2.9, "upper_mark_eV": -0.4}}, "states_at_the_fermi_level_per_eV_per_atom": 1.17, "mean_states_per_eV_per_atom_in_ranges_from_the_fermi_level": {"−1.5 to 0 eV": 1.14, "−0.3 to 0 eV": 0.96, "0 to 0.3 eV": 0.97, "0 to 1.5 eV": 0.89}, "shares_at_the_fermi_level_percent": {"Zr 4d": 50, "Ta 5d": 28, "the rest": 22}, "states_at_the_fermi_level_per_eV_per_atom_of_its_element": {"Zr 4d": 1.17, "Ta 5d": 1.3}}, "ground_state": {"method": "r²SCAN", "program": "our DFT code", "energy_above_hull_meV_per_atom": 111, "magnetic_order": "none"}, "notes_on_the_results": {"notes": ["Within 1.5 eV of the Fermi level the density of states, per eV and atom and averaged over about 0.1 eV, is highest (1.45) at −0.75 eV. It stays above half of that from −1.73 to +0.28 eV, which reaches beyond those 1.5 eV. Within 1.5 eV of the Fermi level it is lowest (0.68) at +0.35 eV."]}, "run_times": {"this_property": ["Our DFT code, r²SCAN single point with density of states (4 atoms, 550 k-points, 3,402-point k-mesh for the density of states): 51 s on 4 vCPUs (Intel Xeon)."]}}